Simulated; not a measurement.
{"subject": "Segregation of Zn to the coincidence interface of Ru(0001) with N-terminated WC-type TaN(0001)", "series": ["Guests at the coincidence interface of Ru(0001) with N-terminated WC-type TaN(0001), in which the guest changes", "Zn at the interfaces of Ru (hcp), in which the other material or the faces that meet changes"], "method": "Plane-wave PAW r²SCAN, at a cutoff of 510 eV, with no spin–orbit coupling, zero-point energy or entropy. The periodic cell has 187 sites and one guest for every 1.01 nm² of the interface, 10.8 Å from its images. Its size is fixed, and its second interface, whose atoms are held, is 12.3 Å away across the Ru. The learned potential PET-MAD proposed forms at the interface from 27 starts. r²SCAN relaxed 6 of those forms, mostly the likeliest to be lowest. The perfect crystal, in a cell of 96 sites, was searched likewise. The starts had the guest both on sites and in holes, and an atom that it replaces goes to the perfect crystal. A guest beside a vacancy wasn't tried, and a large one may lie lower there. Nor was it tried on the sites of the TaN or inside that, where it may lie lower. Relaxations ran to 0.015 eV/Å, looser than the program's default, on 4 k-points with a Gaussian smearing of 0.25 eV. Each energy is a single point on 25 k-points, at a smearing of 0.15 eV, with a search for lower electronic states, extrapolated to no smearing. In those the program solves a few k-points and interpolates to the rest, which isn't its default, and the search's trials take a coarser mesh. The other cells' meshes are about as dense. The other methods are such single points on r²SCAN's lowest structures, scaled to their own volume of Ru: PBEsol (480 eV, lengths × 0.9954) and RPBE (480 eV, lengths × 1.0116). Neighbours are an element's atoms up to 1.25 times as far as its nearest. A segregation energy is a form's energy less that of the guest's lowest form in the perfect crystal, so a negative one means that the interface binds it. Whether the guest would dissolve or precipitate isn't tested.", "known_errors": "In our tests on 6 cases at interfaces, twice the area moved the lowest segregation energy by 0.04 eV on average (8% of the mean size, and at most 0.11 eV), and the change in the work of separation by 0.07 eV on average (8% of the mean size, and at most 0.18 eV). Harder searches on other potentials found a form over 0.05 eV lower, in the bulk or at the interface, in none of 20 random cases, and on the faces in 4 of 20. None of those tests had a compound wire or SiO2. ", "lab_check": "Too few measurements could be compared to pass or fail our segregation energies at interfaces. Against the only one, a loosely measured enthalpy at Al's interface with Al₂O₃, r²SCAN bound the guest too weakly, by 57% of the measured size.", "clean_interface": {"method": "r²SCAN", "surface_cells_of_wire_and_partner": [16, 13], "angle_between_their_shortest_lattice_vectors_deg": 13.9, "wire_strain_percent": 0, "partner_principal_strains_percent": [2.2, 2.2], "wire_thickness_A": 12.3, "partner_thickness_A": 10.0, "wire_atoms_in_a_full_layer": 16, "wire_atoms_added_at_the_interface": 0, "wires_outer_layers": [{"atoms": 16, "spacing_from_the_partners_first_layer_A": 1.81}], "pairs_across_the_interface": {"Ru-N": {"shortest_A": 1.97, "within_2.6_A": {"pairs_per_nm2": 18.7, "mean_A": 2.11}}, "Ru-Ta": {"shortest_A": 2.98, "within_3.79_A": {"pairs_per_nm2": 35.5, "mean_A": 3.43}}}, "work_of_separation_J_m2": 3.05, "work_of_parting_one_layer_within_the_wire_J_m2": 5.81, "found_by": "learned potentials' searches over translations and the number of the wire's atoms, with the lowest forms relaxed in r²SCAN. The orientation and termination were chosen, and the interface was kept sharp."}, "in_the_perfect_crystal": [{"form": "in place of Ru", "r²SCAN": {"site_without_the_guest": {"neighbours": "12 Ru at a mean 2.67 Å", "Voronoi_volume_A3": 13.5}, "guest_to_neighbours_A": {"Ru": [2.66, 2.67, 2.67, 2.67, 2.67, 2.67, 2.72, 2.72, 2.72, 2.72, 2.72, 2.72]}, "guest_Voronoi_volume_A3": 13.8, "largest_move_of_the_host_A": 0.03, "guest_Bader_charge_e": 0.32}}], "at_the_interface": [{"form": "in place of Ru, 0.9 Å from the plane", "such_places_per_nm2": 2.96, "r²SCAN": {"site_without_the_guest": {"neighbours": "1 N at a mean 2.12 Å and 9 Ru at a mean 2.69 Å", "Voronoi_volume_A3": 12.8}, "guest_to_neighbours_A": {"N": [2.16, 2.56, 2.63], "Ru": [2.64, 2.66, 2.67, 2.68, 2.7, 2.73, 2.76, 2.84, 2.85], "Ta": [2.97]}, "guest_Voronoi_volume_A3": 13.0, "largest_move_of_the_host_A": 0.1, "guest_Bader_charge_e": 0.62}}, {"form": "in place of Ru, 0.9 Å from the plane", "such_places_per_nm2": 2.96, "r²SCAN": {"site_without_the_guest": {"neighbours": "1 N at a mean 2.17 Å and 9 Ru at a mean 2.65 Å", "Voronoi_volume_A3": 12.7}, "guest_to_neighbours_A": {"N": [2.18, 2.63, 2.66], "Ru": [2.61, 2.65, 2.65, 2.67, 2.67, 2.72, 2.75, 2.78, 2.78]}, "guest_Voronoi_volume_A3": 12.9, "largest_move_of_the_host_A": 0.12}}, {"form": "in place of Ru, 0.8 Å from the plane (the tightest site)", "such_places_per_nm2": 2.96, "r²SCAN": {"site_without_the_guest": {"neighbours": "2 N at a mean 2.23 Å, 9 Ru at a mean 2.69 Å and 3 Ta at a mean 3.49 Å", "Voronoi_volume_A3": 12.6}, "guest_to_neighbours_A": {"N": [2.26, 2.26], "Ru": [2.64, 2.65, 2.65, 2.67, 2.67, 2.72, 2.76, 2.78, 2.86], "Ta": [3.05, 3.71, 3.73]}, "guest_Voronoi_volume_A3": 13.0, "largest_move_of_the_host_A": 0.09}}, {"form": "in place of Ru, 0.9 Å from the plane", "such_places_per_nm2": 2.96, "r²SCAN": {"site_without_the_guest": {"neighbours": "1 N at a mean 1.99 Å and 9 Ru at a mean 2.66 Å", "Voronoi_volume_A3": 12.8}, "guest_to_neighbours_A": {"N": [1.99], "Ru": [2.61, 2.64, 2.64, 2.65, 2.65, 2.71, 2.77, 2.79, 2.84]}, "guest_Voronoi_volume_A3": 13.1, "largest_move_of_the_host_A": 0.17, "guest_Bader_charge_e": 0.58}}, {"form": "in place of Ru, 0.9 Å from the plane", "such_places_per_nm2": 2.96, "r²SCAN": {"site_without_the_guest": {"neighbours": "1 N at a mean 2.00 Å and 9 Ru at a mean 2.66 Å", "Voronoi_volume_A3": 12.8}, "guest_to_neighbours_A": {"N": [1.97], "Ru": [2.62, 2.64, 2.66, 2.7, 2.72, 2.74, 2.76, 2.77, 2.78]}, "guest_Voronoi_volume_A3": 13.1, "largest_move_of_the_host_A": 0.1, "guest_Bader_charge_e": 0.58}}, {"form": "in place of Ru, 3.0 Å from the plane (the roomiest site)", "such_places_per_nm2": 2.96, "r²SCAN": {"site_without_the_guest": {"neighbours": "12 Ru at a mean 2.67 Å", "Voronoi_volume_A3": 13.5}, "guest_to_neighbours_A": {"Ru": [2.64, 2.69, 2.69, 2.7, 2.7, 2.7, 2.7, 2.71, 2.71, 2.71, 2.71, 2.74]}, "guest_Voronoi_volume_A3": 13.9, "largest_move_of_the_host_A": 0.1, "guest_Bader_charge_e": 0.34}}], "cohesion": {"method": "The cell is parted between its two materials by 13 Å of vacuum, with a dipole correction, and relaxed. The change in the work of separation is the guest's energy on the faces less that in its lowest form at the interface (Rice and Wang's measure), so a positive one strengthens it and a negative one embrittles it. This is ideal brittle parting, with no plasticity, and it matters only as far as the guest gathers there. r²SCAN relaxed 4 of the potential's forms on the faces. The two materials stay joined at the cell's second interface.", "lab_check": "This sort missed its lab check, of the sign of a guest's effect on adhesion. With the guest in the lowest form that counted on either face, r²SCAN (in some cases r²SCAN+rVV10) had the right sign in 12 of 13 cases where it lowers a measured adhesion, and in 6 of 11 where it raises one (3 of 11 before we found values on oxides' faces unsound, and stopped counting them). With the guest kept on the wire's face those were 9 of 13 and 9 of 11. Most of the measurements are loose, and a bare face can be far more reactive than a real one.", "doubts": ["Some of these results are doubtful; see the notes after them."], "with_the_guest_on_the_face_of_the_wire": {"form": "in place of Ru, 0.2 Å beyond the outermost plane of the face of Ru", "r²SCAN": {"site_without_the_guest": {"neighbours": "9 Ru at a mean 2.66 Å"}, "guest_to_neighbours_A": {"Ru": [2.75, 2.75, 2.75, 2.75, 2.75, 2.75, 2.77, 2.77, 2.78]}, "largest_move_of_the_host_A": 0.04, "guest_Bader_charge_e": 0.24, "change_in_work_function_eV": -0.05, "segregation_energy_eV": -1.26}, "change_in_work_of_separation_eV_per_guest": {"r²SCAN": -0.25, "PBEsol": -0.33, "RPBE": -0.3}, "at_this_coverage": {"r²SCAN": {"J_m2": -0.04, "percent_of_the_clean_work": -1.3}}, "agreement": "The methods agree on the sign. In r²SCAN, PBEsol and RPBE it lowers the work of separation of the interface. They span 0.08 eV, or 24% of the largest."}, "with_the_guest_on_the_face_of_the_other_material": {"form": "added, 1.2 Å beyond the outermost plane of the face of TaN", "r²SCAN": {"guest_to_neighbours_A": {"N": [2.01, 2.01, 2.01]}, "largest_move_of_the_host_A": 0.13, "guest_Bader_charge_e": 1.12, "change_in_work_function_eV": -0.96}, "change_in_work_of_separation_eV_per_guest": {"r²SCAN": 0.33, "PBEsol": 0.28, "RPBE": 0.44}, "at_this_coverage": {"r²SCAN": {"J_m2": 0.05, "percent_of_the_clean_work": 1.7}}}, "notes_on_the_results": {"doubts": ["So its faces are metastable, and the value of a guest that disturbs them is unsure by up to about 0.5 eV."]}}, "structure": {"about": "The lowest form at the interface, relaxed in r²SCAN, in Å, from the guest outwards. The interface is normal to z.", "cell": [[10.817, 0.0, 0.0], [-5.409, 9.368, 0.0], [-5.409, 3.123, 22.328]], "atoms": "Zn 0.00 0.00 0.00; N 1.30 -0.37 1.68; N -1.64 -1.07 1.66; N -0.81 1.76 1.78; Ru 1.33 -0.77 -2.15; Ru -1.36 -0.78 -2.15; Ru -0.02 1.57 -2.16; Ru -1.33 2.32 -0.05; Ru 2.70 0.06 0.03; Ru -1.43 -2.33 -0.01; Ru 1.35 -2.41 0.00; Ru -2.84 0.00 0.06; Ru 1.43 2.46 -0.07; Ta -0.38 0.10 2.94; N 0.45 -3.26 1.68; N 2.07 2.52 1.81; Ru -0.02 -3.10 -2.10; Ru 2.67 1.56 -2.12; Ru -2.70 1.55 -2.11; Ta 1.69 -2.04 2.93; Ta 2.53 0.82 2.94; N -3.68 1.07 1.71; Ta -1.22 -2.76 2.92; Ta 0.42 2.98 2.94; Ru -0.01 0.01 -4.25; Ta -3.28 -0.60 2.94; Ta -2.48 2.29 2.94; N 4.20 0.32 1.71; N 1.28 -0.37 4.40; N 3.41 -2.52 1.80; Ru 4.02 -0.77 -2.12; Ru 3.97 -2.38 -0.10; Ru 2.68 -3.11 -2.16; Ru -4.05 2.28 -0.10; Ru -2.71 -3.11 -2.16; Ru -4.07 -0.77 -2.14; Ru 1.33 3.92 -2.18; Ru -1.37 3.92 -2.18; N -1.64 -1.09 4.40; N -0.81 1.79 4.42; N 0.03 4.68 1.84; Ru 2.69 0.01 -4.26; Ru -1.36 -2.33 -4.26; N -2.48 -4.02 1.79; Ru 1.34 -2.34 -4.27; Ru -2.72 0.01 -4.26; Ru -1.36 2.35 -4.27; Ru 1.34 2.35 -4.28; N -4.51 -1.85 1.81; N -2.87 4.01 1.81; Ru 5.29 0.02 -0.08; Ru -2.71 4.60 -0.10; Ru -2.72 -4.59 -0.11; N 0.43 -3.25 4.40; N 2.10 2.50 4.43; Ta 4.62 -1.31 2.95; Ta -0.40 0.12 5.82; N -3.72 1.09 4.41; Ru -5.43 1.57 -2.12; Ru -4.08 3.91 -2.13; N 3.35 -2.52 4.43; N 4.19 0.36 4.41; Ru -0.01 -4.66 -4.24; Ta -5.38 1.56 2.91; Ru 4.04 2.36 -4.24; Ru -4.06 2.35 -4.24; Ru 4.04 -2.34 -4.28; Ta 3.77 -4.20 2.95; Ta 1.68 -2.05 5.82; Ta 2.52 0.83 5.82; N -2.47 -3.97 4.42; N 0.02 4.68 4.44; Ta 0.43 2.99 5.82; Ta -1.23 -2.77 5.82; Ru -1.35 -0.77 -6.41; Ru 5.39 -3.11 -2.18; Ru 1.35 -0.78 -6.41; N -4.54 -1.80 4.43; Ru 0.01 1.56 -6.43; N -2.90 3.97 4.43; Ta -3.31 -0.60 5.82; Ta -2.48 2.28 5.82; Ru 5.39 0.00 -4.25; Ru 2.69 -4.68 -4.28; N -5.82 3.26 1.70; Ta -4.56 4.44 2.93; Ru 6.65 -2.30 -0.10; Ru -0.01 -3.11 -6.40; Ru -2.71 1.57 -6.40; Ru -5.39 4.66 0.02; Ru 2.71 1.56 -6.40; Ru 5.40 -4.67 -0.13; Ru -6.74 2.42 -0.09; N 1.27 -0.37 7.24; N -0.82 1.79 7.22; N -1.64 -1.08 7.24; Ta 4.60 -1.32 5.83; Ru 4.05 -0.77 -6.41; Ru 2.69 -3.12 -6.44; N 2.10 2.50 7.22; N 0.42 -3.24 7.24; Ta -4.14 -3.49 5.82; Ta -1.65 5.16 5.82; N -5.80 3.23 4.41; Ta -5.39 1.56 5.83; Ru -6.77 3.93 -2.13; Ta 6.71 -3.49 2.95; N -3.73 1.09 7.24; Ru 6.75 -2.33 -4.28; Ru 5.40 -4.67 -4.30; N 3.34 -2.52 7.22; Ru 5.40 1.57 -6.38; Ru 1.34 -5.47 -6.41; Ru 0.02 0.00 -8.55; N 0.02 4.68 7.20; Ta -4.56 4.44 5.82; N -4.55 -1.79 7.22; Ta -0.40 0.12 8.71; N -2.92 3.97 7.22; Ta -7.46 3.69 2.95; Ru -2.69 0.00 -8.53; Ru 2.70 0.00 -8.53; Ru -1.33 2.33 -8.56; Ru 5.40 -3.11 -6.45; Ru -1.35 -2.32 -8.57; Ru 1.34 -2.35 -8.57; Ru 1.36 2.35 -8.56; Ta 2.51 0.82 8.71; Ta 1.66 -2.05 8.71; Ta 0.41 2.99 8.69; Ta -1.24 -2.75 8.71; Ta -3.31 -0.58 8.71; Ru 6.75 -0.77 -6.41; Ta -2.51 2.30 8.72; Ru 4.05 -5.46 -6.45; Ru -4.05 2.34 -8.51; Ru 0.00 -4.67 -8.52; Ru 4.06 2.35 -8.51; Ru 4.04 -2.35 -8.56; N -6.63 0.36 7.25; N -5.82 3.23 7.24; Ta 4.61 -1.31 8.72; N 1.27 -0.37 9.95; N -0.83 1.82 9.85; Ru 5.41 0.00 -8.51; Ru 2.71 -4.68 -8.56; N -1.65 -1.06 9.95; Ta -7.47 3.71 5.83; Ta -1.66 5.18 8.69; Ru 8.10 -4.67 -4.27; N 2.04 2.51 9.84; Ta -5.40 1.56 8.74; N 0.41 -3.25 9.95; N -3.68 1.08 9.96; N 3.36 -2.53 9.85; Ru -1.32 -0.68 -10.63; Ru 1.44 -0.85 -10.63; Ta -4.59 4.45 8.71; Ru 8.11 -3.11 -6.43; Ru 0.07 1.58 -10.70; Ru 6.76 -5.46 -6.45; N 0.01 4.69 9.79; N -4.53 -1.84 9.84; N -2.89 4.02 9.84; Ru 2.74 1.49 -10.58; Ru -2.68 1.64 -10.59; Ru -0.09 -3.15 -10.63; Ru 6.76 -2.34 -8.56; Ru 5.41 -4.68 -8.58; Ru 4.13 -0.83 -10.59; Ru 2.70 -3.18 -10.70; Ru 5.42 1.56 -10.55; Ru 1.28 -5.45 -10.58; N -7.88 5.40 7.22; N -6.68 0.31 9.96; N -5.84 3.29 9.96; Ta -7.48 3.70 8.72; Ru 5.44 -3.13 -10.64; Ru 6.82 -0.72 -10.58; Ru 4.06 -5.44 -10.64; Ru 9.46 -5.46 -6.41; Ru 8.11 -4.66 -8.56; N -7.91 5.39 9.85; Ru 6.75 -5.48 -10.64; Ru 8.08 -3.08 -10.70; Ta -9.54 5.88 8.69; Ru 9.40 -5.49 -10.59"}, "run_times": ["relaxations with the learned potential PET-MAD, which propose the guest's sites, 3 runs (96 to 187 atoms): 127 to 170 s each on 16 vCPUs (AMD EPYC).", "r²SCAN relaxation, 3 runs (96 to 97 atoms): 80 to 310 s each on 8 vCPUs (AMD EPYC, Intel Xeon).", "r²SCAN single point, with a search for lower electronic states, in the DFT code, 2 runs (96 atoms): 664 to 985 s each on 8 vCPUs (AMD EPYC).", "PBEsol stresses of the perfect crystal, for its lattice, in the DFT code (2 atoms): 13 s on 16 vCPUs (AMD EPYC).", "PBEsol single point, with a search for lower electronic states, in the DFT code, 2 runs (96 atoms): 401 to 578 s each on 8 vCPUs (AMD EPYC).", "RPBE stresses of the perfect crystal, for its lattice, in the DFT code (2 atoms): 13 s on 16 vCPUs (AMD EPYC).", "RPBE single point, with a search for lower electronic states, in the DFT code, 2 runs (96 atoms): 588 to 801 s each on 8 vCPUs (AMD EPYC, Intel Xeon).", "r²SCAN relaxation, 13 runs (187 to 188 atoms): 309 to 2,630 s each on 16 vCPUs (AMD EPYC, Intel Xeon).", "r²SCAN single point, with a search for lower electronic states, in the DFT code, in which at least one calculation stopped for want of memory (187 atoms): 2,341 s on 16 vCPUs (AMD EPYC).", "r²SCAN single point, with a search for lower electronic states, in the DFT code, 2 runs (187 atoms): 135 to 385 s each on one H200.", "r²SCAN single point, with a search for lower electronic states, in the DFT code, 6 runs (187 atoms): 2,178 to 3,344 s each on 16 vCPUs (AMD EPYC, AMD EPYC 9755, Intel Xeon, Intel Xeon 6975P-C).", "PBEsol single point, with a search for lower electronic states, in the DFT code (187 atoms): 2,546 s on 16 vCPUs (Intel Xeon).", "PBEsol single point, with a search for lower electronic states, in the DFT code, 2 runs (187 atoms): 44 to 80 s each on one H200.", "RPBE single point, with a search for lower electronic states, in the DFT code (187 atoms): 1,028 s on 16 vCPUs (AMD EPYC).", "RPBE single point, with a search for lower electronic states, in the DFT code, 2 runs (187 atoms): 51 to 85 s each on one H200.", "r²SCAN relaxation (187 atoms): 21 s on one H200.", "r²SCAN single point, with a search for lower electronic states, in the DFT code, 2 runs (187 to 188 atoms): 350 to 436 s each on one H100.", "PBEsol single point, with a search for lower electronic states, in the DFT code, 2 runs (187 to 188 atoms): 53 to 75 s each on one H100.", "RPBE single point, with a search for lower electronic states, in the DFT code, 2 runs (187 to 188 atoms): 61 to 91 s each on one H100."]}